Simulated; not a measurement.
{"formula": "YAlO3", "space_group": "Pnma", "property": "the elastic constants, and the bulk, shear and Young's moduli, in HSE06", "method": {"name": "small strains in HSE06, starting from the crystal as relaxed in HSE06", "program": "dft", "run_in": "HSE06", "as_run": ["The DFT code strained the relaxed crystal in HSE06. Its stresses are corrected for a coarse k-mesh by runs of r²SCAN."], "in_general": "The crystal is relaxed in HSE06, with D3 dispersion if its ground state is in HSE06+D3 or has layers, chains or molecules, and strained slightly along each independent direction, in its magnetic order. Each cell's atoms are relaxed on a coarse k-mesh, and r²SCAN's change of stress on a fine one corrects for that, except in magnetic, correlated or nearly gapless insulators. The moduli are Hill's means at 0 K. The DFT code relaxes the crystal and each strained cell's atoms, and gives the stresses. Our own scripts combine them and fit the constants."}, "notes": ["The DFT code strained the relaxed crystal in HSE06. Its stresses are corrected for a coarse k-mesh by runs of r²SCAN."], "values": {"bulk_modulus_in_HSE06_in_GPa": 210, "shear_modulus_in_HSE06_in_GPa": 125, "Young's_modulus_in_HSE06_in_GPa": 314}, "structure": {"cell": {"a": 5.328, "b": 7.36, "c": 5.166}, "sites": [["Y", "4c", 0.0549, 0.25, 0.4873], ["Al", "4a", 0, 0, 0], ["O", "4c", 0.4769, 0.25, 0.5856], ["O", "8d", 0.2055, 0.5451, 0.7052]], "relaxed_in": "HSE06", "starting_structure": "a calculated one from the Materials Project"}, "notes_on_the_results": {"notes": ["Elastic constants in GPa (atoms relaxed under strains of about 1%, x along a and y in the plane of a and b): C₁₁ = 321, C₁₂ = 140, C₁₃ = 131, C₂₂ = 357, C₂₃ = 145, C₃₃ = 389, C₄₄ = 146, C₅₅ = 106, C₆₆ = 171.", "A polycrystal, by Hill's mean: bulk modulus 210 GPa, shear modulus 125 GPa, Young's modulus 314 GPa, Poisson's ratio 0.25.", "Held at the hybrid's lattice and not its own, and with its atoms relaxed, r²SCAN gives a bulk modulus of 214 GPa and a shear modulus of 127 GPa."]}, "run_times": {"this_calculation": ["r²SCAN relaxation in a fixed cell for the elastic constants, 7 runs (20 atoms, 96 k-points, 4 steps): 9 to 18 s each on 16 vCPUs, summing to 85 s.", "HSE06 relaxation in a fixed cell for the elastic constants, 6 runs (20 atoms, 3×3×3 k-mesh): from 11 s (2 steps) to 43 s (3 steps) on 16 vCPUs, summing to 2.0 min.", "r²SCAN single point for the elastic constants, 12 runs (20 atoms): from 5 s (3×3×3 k-mesh) to 12 s (96 k-points) on 4 vCPUs, summing to 98 s.", "Together these used 62 vCPU-minutes."]}}